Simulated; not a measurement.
{"formula": "MgNi3F8", "space_group": "R-3m", "property": "band gap and magnetic moments under pressure", "method": {"name": "r²SCAN+U+rVV10 (U = 2.4 eV on Ni), from cells of slightly less and more volume with the shape and atoms relaxed, at 0 K", "program": "dft", "known_error": "In our tests of r²SCAN on nine mostly stiff crystals without moments, the gap's dE/d ln V was on average 1.0 eV from the measured one and its dE/dP 7 meV per GPa, though a soft crystal's error per GPa can be many times that, and those tests say nothing of a magnet's slopes."}, "notes": ["Its molecules, chains or layers are only weakly bound to one another, so the modulus, and any slope per GPa, is rough.", "The remaining notes are on the crystal's structure and ground state.", "In our tests on five chlorides and bromides, the gap in r²SCAN with a U was up to 1.5 eV too narrow. We have tested no fluoride, whose gap may be several eV too narrow.", "r²SCAN+U+rVV10 can choose the wrong magnetic order, or give one to a crystal that really has none."], "caution": "Some of these results are doubtful; see the notes after them.", "structure": {"cell": {"a": 6.156, "c": 12.263}, "sites": [["Mg", "3a", 0, 0, 0], ["Ni", "9e", 0.5, 0, 0], ["F", "6c", 0, 0, 0.2547], ["F", "18h", 0.1657, 0.8343, 0.0769]], "relaxed_in": "r²SCAN+U+rVV10 (U = 2.4 eV on Ni)", "starting_structure": "a calculated one from the Alexandria database"}, "values": {"gap_slope_with_pressure_meV_per_GPa": -15.3, "gap_slope_with_log_volume_eV": 0.64, "least_direct_gap_slope_with_log_volume_eV": -0.12, "log_moment_slope_with_log_volume": 0.0, "hydrostatic_bulk_modulus_GPa": 41.8}, "ground_state": {"method": "r²SCAN+U+rVV10", "program": "dft", "energy_above_hull_meV_per_atom": 106, "band_gap_eV": 4.99, "magnetic_order": "ferromagnetic", "kind_of_order_is_decided_in_this_method": false}, "notes_on_the_results": {"notes": ["With 2% less and more volume (steps of 0.02 in ln V), and the shape and atoms relaxed, in the same magnetic order, the pressure changes by +0.93 and −0.74 GPa, which is a bulk modulus of 41.8 GPa. Each 1% of volume changes a by 0.05% and c by 0.91%.", "The r²SCAN+U+rVV10 gap changes by −13 meV when squeezed and by +13 meV when stretched, so dE/d ln V is 0.64 eV and dE/dP is −15.3 meV per GPa.", "The least direct gap changes by +2 meV when squeezed and by −2 meV when stretched, so its dE/d ln V is −0.12 eV and its dE/dP is 2.8 meV per GPa.", "The integral of the spin density's size, which is 0.51 μB per atom, changes by 0.00% when squeezed and by 0.00% when stretched, so d ln m/d ln V is 0.00. The net moment doesn't change.", "A slope of under 1 eV in the volume is within the method's error, so even its sign is unsure.", "The remaining notes are on the crystal's structure and ground state.", "The magnetic order is undecided, since the lowest states are too close to rank with confidence.", "The gap depends on the order: in r²SCAN+U+rVV10 and on the same k-points, another state, with opposed spins and no net moment, has a gap that is 0.16 eV wider."]}, "run_times": {"this_property": ["r²SCAN+U+rVV10 relaxation in a fixed cell, 5 runs (12 atoms, 7×7×7 k-mesh, spin-polarised): from 8 s (3 steps) to 19 s (4 steps) on 16 vCPUs (AMD EPYC), summing to 64 s.", "r²SCAN+U+rVV10 single point with band energies, 3 runs (12 atoms, 7×7×7 k-mesh, bands at 44 k-points, spin-polarised): 9 to 10 s each on 16 vCPUs (AMD EPYC), summing to 29 s.", "Together these used 25 vCPU-minutes."]}}